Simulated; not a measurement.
{"material": "amorphous Si₃N₄", "defect": "Se in place of Si", "method": "These results are calculated by density functional theory, in the hybrid HSE06 unless a key names another functional. The film is modelled by 6 periodic cells, with no surface, which were chosen from 32 for a low energy, a wide gap and few dangling bonds. First learned NEP potentials quenched them from the melt at about 20 K/ps and a chosen density, with springs against gas molecules, and the learned PET-MAD-S 1.6 annealed those. r²SCAN then aged each by keeping whichever of over 100 local disturbances lowered it, and r²SCAN+rVV10 relaxed it to zero stress. Plain r²SCAN then relaxed its atoms once more. Each site is a random Si atom of a cell. The film only relaxes about the defect, and isn't melted or annealed with it, so an impurity that was there during growth may be bonded otherwise. Our plane-wave PAW DFT code relaxed each charge at fixed volume and spin, first in r²SCAN (500 eV) from distorted starts and from the neighbouring charges' structures, and then in HSE06 (450 eV) from the best of those, and at some sites also from the bond that two holes make in the cell with nothing added, at Γ. Spin–orbit coupling and zero-point motion are left out. Charged cells have Kumagai and Oba's correction, and vertical levels that of Gake et al., both in our own code, with the film's dielectric constants from perturbation theory in r²SCAN, at Γ in one to three of its cells. A carrier that is trapped away from the defect gets a point charge of its own, even in a neutral cell. Where such a neutral has one pair and no spin, the defect's point charge is shifted by the dipole of the ions' moves. With a distant carrier the correction is rough, and can be off by more than the error stated below.", "known_error": "In our tests, mostly on vacancies, H and main-group guests in oxides and nitrides, a site's thermodynamic level in HSE06 moved by 0.05 eV in VASP at the same structures (root mean square), by 0.2 in a cell four times as large, and by 0.2 with 60% more starts, which moved a mean of six sites by 0.1. Most hardly moved, and a few by 1 eV or more. Those starts moved HSE06's vertical levels by 0.4 eV, and formation energies in both HSE06 and r²SCAN by 0.2, apart from two sites in Si₃N₄. Where we compared them, HSE06's gaps of such cells lay from about 1.5 eV under measured ones (SiO₂ and AlN) to about 1 over (Nb₂O₅), so whether a level near an edge is in a real film's gap isn't settled.", "check_against_measurements": "We found no measured level of an identified defect in an amorphous nitride. In HSE06, eleven vertical levels in amorphous oxides were 0.9 eV from measured absorption, photoemission and detrapping energies (root mean square), which misses our bar of 0.6, though an absorption also has the attraction that these leave out. The error in a change was 1.2 eV, against 2.1 for predicting none. HSE06's thermodynamic levels in two silicate glasses failed against redox potentials in melts: under 80% of pairs were in order, and changes were worse than predicting none. A melt compensates each charge and these cells don't, and the errors follow the defect's charge, by about 1 eV for each unit.", "definitions": "A level is the Fermi level at which two relaxed charges are equal in energy, whatever barrier lies between them. A vertical level keeps the atoms of its first charge, and has no attraction between electron and hole. Each method's edges are its own highest filled and lowest empty levels of the same cell with nothing added. They can be tail states, and they and the film's own traps can lie on the miscoordinated atoms that a fast quench leaves. U is the level at which a charge gains an electron less that at which it loses one. It is given only at sites where every carrier is on or beside the defect, and the spin on the Se changes in both steps with no bond between anions made or broken, so its mean needn't be the difference of the mean levels. A carrier counts as spread if under about half of it lies in a sphere of 15 atoms' volume. So small a cell can't hold a shallow, hydrogen-like state. A state with no unpaired electron is spin-restricted. Each method has its own state of each charge, which is the lowest that it found before any correction, except that one with a spread carrier has to be 0.7 eV lower to count, and one with a carrier trapped elsewhere 0.5 eV. Charges that weren't tried can be lower, as the film itself can trap further carriers. A bond is any contact within 0.45 Å of the covalent radii's sum that no third atom bridges at over 80°. But two cations, or two anions, that have two N or O neighbours in common count as bonded only if they share a filled orbital near the gap. Formation energies have the Fermi level at the method's own valence edge, and exchange atoms with trigonal Se and Si. They leave out what the glass itself gained, where undoing the defect shows a gain. If the Se held all the change, its formal valence would be the charge plus 4. An atom's spin or share is that in its Voronoi cell. Where a state lists contacts between the film's cations, two that have an N or O neighbour in common appear only if they share a filled orbital near the gap. A real bond can be missing from that list.", "charges_tried": ["+2", "+1", "0", "−1"], "site": "1 of 6", "place_angstrom": [7.39, 2.81, 8.03], "bonds_of_the_Si_that_was_there_in_r2scan": "N at 1.70, N at 1.72, N at 1.80, N at 1.89, N at 2.08 Å", "the_host_cells_atoms_by_number_of_bonds_in_r2scan": {"N": {"2": 2, "3": 59, "4": 3}, "Si": {"4": 47, "5": 1}}, "structure_before_relaxing_made_from_the_r2scan_host": {"lattice_angstrom": [[10.575, -0.064, 0.261], [-0.064, 10.598, 0.263], [0.263, 0.264, 11.013]], "positions_angstrom": {"N1": [5.86, 10.84, 11.1], "N2": [1.04, 10.21, 10.11], "N3": [1.37, 6.85, 0.72], "N4": [6.43, 2.37, 1.78], "N5": [6.8, 9.66, 8.43], "N6": [8.39, 6.2, 10.45], "N7": [9.11, 1.7, 3.11], "N8": [3.41, 5.21, 10.64], "N9": [2.42, 2.71, 6.55], "N10": [6.67, 8.37, 11.04], "N11": [2.14, 8.82, 8.37], "N12": [4.31, 4.57, 7.54], "N13": [10.57, 7.93, 3.21], "N14": [2.46, 6.14, 8.75], "N15": [5.8, 4.85, 0.33], "N16": [7.61, 4.13, 3.67], "N17": [10.26, 10.36, 1.89], "N18": [6.0, 1.8, 7.98], "N19": [4.03, 0.7, 6.29], "N20": [7.78, 2.88, 6.27], "N21": [1.61, 2.52, 3.01], "N22": [7.38, 2.46, 10.07], "N23": [0.66, 5.0, 5.82], "N24": [8.38, 9.47, 3.97], "N25": [6.26, 0.21, 5.34], "N26": [8.85, 6.24, 7.53], "N27": [10.48, 2.3, 5.57], "N28": [8.78, 1.52, 8.12], "N29": [8.35, 6.68, 4.36], "N30": [3.2, 0.76, 8.81], "N31": [2.04, 1.33, 0.42], "N32": [7.31, 10.53, 1.84], "N33": [10.16, 8.44, 5.83], "N34": [1.06, 0.19, 6.83], "N35": [1.49, 5.61, 3.24], "N36": [4.04, 6.52, 1.69], "N37": [0.43, 5.0, 10.42], "N38": [5.37, 7.15, 4.33], "N39": [10.44, 2.09, 10.45], "N40": [3.53, 3.65, 1.97], "N41": [6.86, 6.54, 2.11], "N42": [10.54, 3.8, 8.13], "N43": [7.3, 8.27, 6.18], "N44": [0.49, 6.99, 7.58], "N45": [6.46, 5.39, 5.93], "N46": [9.54, 5.72, 2.01], "N47": [3.12, 4.54, 4.73], "N48": [3.68, 8.89, 10.78], "N49": [2.29, 3.32, 9.22], "N50": [8.63, 10.54, 10.34], "N51": [7.07, 4.43, 8.45], "N52": [9.64, 9.11, 8.41], "N53": [4.94, 8.86, 2.1], "N54": [4.69, 2.59, 10.42], "N55": [8.99, 0.14, 5.95], "N56": [4.15, 0.78, 2.23], "N57": [5.3, 2.98, 5.49], "N58": [2.66, 7.0, 5.89], "N59": [3.76, 9.32, 4.57], "N60": [6.28, 6.78, 8.38], "N61": [2.3, 9.06, 2.24], "N62": [4.75, 8.52, 6.75], "N63": [8.3, 3.71, 0.99], "N64": [0.56, 10.64, 4.13], "Si65": [5.8, 1.62, 9.67], "Si66": [0.72, 9.53, 2.73], "Si67": [7.63, 9.87, 5.49], "Si68": [2.42, 4.09, 3.21], "Si69": [3.72, 9.75, 2.94], "Si70": [4.95, 8.96, 0.35], "Si71": [2.12, 7.3, 7.59], "Si72": [2.7, 9.78, 9.67], "Si73": [0.77, 0.85, 11.01], "Si74": [4.17, 4.9, 0.93], "Si75": [10.58, 10.13, 5.98], "Si76": [6.89, 6.89, 5.23], "Si77": [8.92, 1.62, 9.87], "Si78": [9.34, 8.07, 4.35], "Si79": [0.84, 3.38, 6.35], "Si80": [9.26, 5.02, 0.46], "Si81": [5.87, 5.29, 7.54], "Si82": [10.4, 5.42, 7.49], "Si83": [5.35, 7.23, 2.63], "Si84": [7.79, 5.95, 8.82], "Si85": [7.97, 2.89, 2.5], "Si86": [0.63, 3.56, 9.45], "Si87": [6.81, 3.87, 5.22], "Si88": [6.26, 8.34, 7.6], "Si89": [1.91, 5.74, 4.95], "Si90": [9.7, 7.76, 7.34], "Si91": [5.56, 1.5, 6.33], "Si92": [8.32, 10.19, 8.65], "Si93": [6.71, 3.36, 0.37], "Si94": [8.81, 0.06, 2.5], "Si95": [3.34, 4.7, 8.97], "Si96": [7.46, 9.94, 11.36], "Si97": [8.1, 5.7, 3.0], "Si98": [3.16, 2.06, 9.98], "Si99": [0.45, 6.52, 2.19], "Si100": [6.74, 6.39, 0.4], "Si101": [1.89, 6.0, 10.43], "Si102": [9.05, 1.78, 6.37], "Si103": [2.88, 2.01, 1.82], "Si104": [3.81, 3.69, 6.05], "Si105": [0.2, 1.76, 3.68], "Si106": [4.66, 10.0, 5.84], "Si107": [2.61, 1.06, 7.12], "Si108": [0.65, 9.73, 8.48], "Si109": [2.79, 7.73, 1.17], "Si110": [4.08, 7.78, 5.33], "Si111": [5.81, 0.81, 1.54], "Se112": [7.39, 2.81, 8.03]}}, "gap_in_hse06_ev": 4.44, "gap_in_r2scan_ev": 3.48, "levels": [{"charges": "+2/+1", "above_valence_edge_in_hse06_ev": 0.94, "below_conduction_edge_in_hse06_ev": 3.5, "above_valence_edge_in_r2scan_ev": -0.17, "notes_on_hse06": ["Here a carrier lies mainly on the film's atoms beyond the defect's first neighbours at charge +2, in a trap that the film has anyway or that the defect made."]}, {"charges": "+1/0", "above_valence_edge_in_hse06_ev": 0.18, "below_conduction_edge_in_hse06_ev": 4.26, "above_valence_edge_in_r2scan_ev": -0.11}, {"charges": "0/−1", "above_valence_edge_in_hse06_ev": 2.62, "below_conduction_edge_in_hse06_ev": 1.81, "above_valence_edge_in_r2scan_ev": 1.86}, {"charges": "+2/0", "above_valence_edge_in_hse06_ev": 0.56, "below_conduction_edge_in_hse06_ev": 3.88, "above_valence_edge_in_r2scan_ev": -0.14, "notes_on_hse06": ["Here a carrier lies mainly on the film's atoms beyond the defect's first neighbours at charge +2, in a trap that the film has anyway or that the defect made."]}], "vertical_levels": [{"from_charge": "+1", "to_charge": "0", "above_valence_edge_in_hse06_ev": 0.95, "below_conduction_edge_in_hse06_ev": 3.49}, {"from_charge": "−1", "to_charge": "0", "above_valence_edge_in_hse06_ev": 1.15, "below_conduction_edge_in_hse06_ev": 3.28}], "u_by_charge_in_hse06_ev": {"0": 2.44}, "states_in_hse06": [{"charge": "+2", "unpaired_electrons": 0, "carriers": "some trapped elsewhere in the film", "lowest_of_the_charges_tried_at_fermi_levels": "below 0.56 eV", "formation_energy_in_r2scan_ev": 6.37, "correction_included_in_hse06_ev": 1.03, "bonds_of_the_added_Se": "N at 1.73, N at 1.82, N at 1.90, N at 2.28 Å", "new_bonds_between_anions": ["N14–N44 at 1.47 Å"], "trapped_pairs": [{"what": "two holes, in a new bond", "mainly_on": [{"atom": "N14", "from_the_added_atom_angstrom": 6.0, "bonds": "N at 1.47, Si at 1.79, Si at 1.81, Si at 1.85 Å"}, {"atom": "N44", "from_the_added_atom_angstrom": 5.2, "bonds": "N at 1.47, Si at 1.69, Si at 1.69 Å"}]}], "other_minima": [{"uncorrected_energy_over_this_in_hse06_ev": 0.99, "unpaired_electrons": 0, "carriers": "on or beside the defect"}, {"uncorrected_energy_over_this_in_hse06_ev": 1.02, "unpaired_electrons": 2}], "unpaired_electrons_tried_in_either_method": [0, 2], "starts": {"HSE06": 3, "r²SCAN": 14}, "largest_force_ev_per_angstrom": 0.035, "relaxed_positions_of_atoms_that_moved_over_0.15_angstrom": {"N8": [3.43, 5.4, 10.45], "N12": [4.17, 4.73, 7.47], "N14": [2.07, 6.15, 8.74], "N18": [6.15, 1.91, 8.03], "N22": [7.4, 2.4, 10.26], "N28": [9.03, 1.19, 8.15], "N40": [3.4, 3.69, 1.82], "N43": [7.49, 8.26, 6.29], "N44": [0.85, 6.55, 8.03], "N51": [6.83, 4.59, 8.51], "Si71": [2.19, 7.42, 7.47], "Si81": [5.74, 5.44, 7.51], "Si90": [9.16, 7.91, 7.1], "Si95": [3.2, 4.69, 8.9], "Si102": [9.14, 1.69, 6.46], "Se112": [7.55, 3.08, 8.09]}}, {"charge": "+1", "unpaired_electrons": 1, "carriers": "on or beside the defect", "formation_energy_in_r2scan_ev": 6.2, "correction_included_in_hse06_ev": 0.31, "bonds_of_the_added_Se": "N at 1.74, N at 1.77, N at 1.78, N at 2.29, N at 2.30 Å", "atoms_with_most_spin": [{"atom": "Se112", "spin": 0.21}, {"atom": "N20", "spin": 0.2, "from_the_added_atom_angstrom": 2.3, "bonds": "Si at 1.73, Si at 1.76, Si at 1.96, Se at 2.29 Å"}, {"atom": "N51", "spin": 0.19, "from_the_added_atom_angstrom": 1.7, "bonds": "Si at 1.73, Se at 1.74, Si at 1.79 Å"}, {"atom": "N28", "spin": 0.13, "from_the_added_atom_angstrom": 2.3, "bonds": "Si at 1.76, Si at 1.77, Si at 1.83, Se at 2.30 Å"}], "other_minima": [{"uncorrected_energy_over_this_in_hse06_ev": -0.16, "unpaired_electrons": 1, "carriers": "some trapped elsewhere in the film"}, {"uncorrected_energy_over_this_in_hse06_ev": 1.74, "unpaired_electrons": 1, "carriers": "some trapped elsewhere in the film"}], "unpaired_electrons_tried_in_either_method": [1], "starts": {"HSE06": 4, "r²SCAN": 23}, "largest_force_ev_per_angstrom": 0.034, "relaxed_positions_of_atoms_that_moved_over_0.15_angstrom": {"N2": [1.22, 10.4, 10.0], "N9": [2.35, 2.76, 6.41], "N19": [4.13, 0.79, 6.35], "N20": [7.53, 2.56, 6.07], "N22": [7.63, 2.6, 10.04], "N28": [8.96, 1.31, 8.1], "N30": [3.71, 0.68, 9.19], "N34": [1.13, 0.15, 6.67], "N51": [6.8, 4.56, 8.6], "N54": [4.86, 2.61, 10.44], "Si65": [5.31, 1.24, 9.52], "Si81": [5.77, 5.4, 7.49], "Si91": [5.82, 1.63, 6.22], "Si98": [3.24, 2.14, 10.14], "Si107": [2.54, 1.11, 6.59], "Se112": [7.34, 2.93, 8.32]}}, {"charge": "0", "unpaired_electrons": 0, "carriers": "on or beside the defect", "lowest_of_the_charges_tried_at_fermi_levels": "above 0.56 eV and below 2.62 eV", "formation_energy_in_r2scan_ev": 6.09, "bonds_of_the_added_Se": "N at 1.73, N at 1.83, N at 1.89, N at 2.29 Å", "unpaired_electrons_tried_in_either_method": [0, 2], "starts": {"HSE06": 1, "r²SCAN": 19}, "largest_force_ev_per_angstrom": 0.016, "relaxed_positions_of_atoms_that_moved_over_0.15_angstrom": {"N18": [6.16, 1.92, 8.01], "N22": [7.41, 2.4, 10.24], "N28": [9.03, 1.22, 8.14], "N51": [6.78, 4.6, 8.53], "Si81": [5.73, 5.44, 7.49], "Se112": [7.55, 3.11, 8.08]}}, {"charge": "−1", "unpaired_electrons": 1, "carriers": "on or beside the defect", "lowest_of_the_charges_tried_at_fermi_levels": "above 2.62 eV", "formation_energy_in_r2scan_ev": 7.95, "correction_included_in_hse06_ev": 0.07, "bonds_of_the_added_Se": "N at 1.76, N at 1.84, N at 2.34 Å", "atoms_with_most_spin": [{"atom": "Se112", "spin": 0.46}, {"atom": "N20", "spin": 0.19, "from_the_added_atom_angstrom": 2.3, "bonds": "Si at 1.71, Si at 1.75, Si at 1.93, Se at 2.34 Å"}], "unpaired_electrons_tried_in_either_method": [1], "starts": {"HSE06": 1, "r²SCAN": 15}, "largest_force_ev_per_angstrom": 0.039, "relaxed_positions_of_atoms_that_moved_over_0.15_angstrom": {"N18": [6.15, 1.98, 7.96], "N19": [4.2, 0.81, 6.34], "N20": [7.57, 2.41, 5.8], "N22": [7.42, 2.41, 10.24], "N28": [9.01, 1.26, 8.08], "N51": [6.71, 4.67, 8.77], "N60": [6.23, 6.93, 8.34], "Si81": [5.75, 5.43, 7.55], "Si84": [7.7, 6.11, 8.89], "Si91": [5.86, 1.61, 6.21], "Se112": [7.45, 3.28, 7.97]}}]}